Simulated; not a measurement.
{"formula": "Zn4Se3S", "space_group": "P-43m", "property": "band gap", "method": {"name": "HSE06, without phonons or spin–orbit coupling, but for the values that name the coupling", "program": "dft", "known_error": "In our tests on 150 semiconductors to which it gave 1 to 4 eV, HSE06 missed the measured gap by 0.3 eV on average, and was up to about 1 eV too narrow in ionic ones."}, "notes": ["In our tests on 16 gaps under 4 eV, HSE06 with the coupling was 0.2 eV narrower than measured on average, and it can be 1 eV narrower in an ionic crystal."], "structure": {"cell": {"a": 5.597}, "sites": [["Zn", "4e", 0.2436, 0.2436, 0.2436], ["Se", "3c", 0, 0.5, 0.5], ["S", "1a", 0, 0, 0]], "relaxed_in": "r²SCAN", "starting_structure": "an ordered model of a disordered alloy, made by putting other elements into a structure from the Materials Project or the Crystallography Open Database and relaxing it with the learned potential PET-OMat"}, "values": {"band_gap_eV": 2.59, "gap_type": "direct", "valence_top_at": "Γ", "conduction_bottom_at": "Γ", "least_direct_gap_eV": 2.59, "band_gap_with_spin_orbit_eV": 2.49}, "ground_state": {"method": "r²SCAN", "program": "dft", "energy_above_hull_meV_per_atom": 7, "band_gap_eV": 2.01, "magnetic_order": "none"}, "notes_on_the_results": {"notes": ["The gap with spin–orbit coupling is HSE06's, less the 0.10 eV that the coupling takes from the gap in r²SCAN on this structure."]}, "run_times": {"this_property": ["HSE06 single point (8 atoms, 54 k-points): 11 s on 16 vCPUs (AMD EPYC).", "r²SCAN+SOC single point with band energies (8 atoms, 54 k-points, with a search for the band edges over many further k-points): 17 s on 16 vCPUs (AMD EPYC).", "Together these used 7.5 vCPU-minutes.", "Of these, the runs added for a study of the band edges with spin–orbit coupling (methods run: r²SCAN+SOC) used 4.5 vCPU-minutes.", "A calculation may also rest on runs that weren't added for it."]}}